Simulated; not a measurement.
{"formula": "CdAs2O6", "space_group": "P-31m", "property": "Bader charges", "method": {"name": "r²SCAN, with Bader's analysis of the density", "program": "our DFT code", "known_error": "In our tests on over 100 crystals, our DFT code's and VASP's mean charges of an element differed by 0.01 e in the median, and by about 0.3 e at most, in perchlorates, where our DFT code's match a calculation with all the electrons."}, "notes": ["A Bader charge is not an oxidation state: in a salt it's usually smaller, and in an alloy it also counts how the atoms share the space.", "Our own script averages the atoms' charges, and gives any maximum of the density on a bond between two like atoms of a non-metal or metalloid to those atoms.", "The remaining notes are on the crystal's structure and ground state.", "The gap in r²SCAN is typically 20 to 30% too narrow, by our tests."], "values": {"mean_charges_e": {"Cd": 1.47, "As": 2.88, "O": -1.21}, "mean_basin_volumes_Å3": {"Cd": 14.3, "As": 5.8, "O": 12.3}}, "structure": {"cell": {"a": 4.845, "c": 4.903}, "sites": [["Cd", "1a", 0, 0, 0], ["As", "2d", "1/3", "2/3", 0.5], ["O", "6k", 0.3757, 0, 0.2915]], "relaxed_in": "r²SCAN", "starting_structure": "a measured one from the Crystallography Open Database"}, "ground_state": {"method": "r²SCAN", "program": "our DFT code", "energy_above_hull_meV_per_atom": 0, "magnetic_order": "none"}, "run_times": {"this_property": ["Our DFT code, r²SCAN single point with Bader charges (9 atoms, 8×8×8 k-mesh): 12 s on 4 vCPUs (AMD EPYC)."]}}